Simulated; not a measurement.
{"subject": "Segregation of O to the coincidence interface of Cu(111) with Ta-terminated trigonal Ta2N(0001)", "series": ["Guests at the coincidence interface of Cu(111) with Ta-terminated trigonal Ta2N(0001), in which the guest changes", "O at the interfaces of Cu (fcc), in which the other material or the faces that meet changes"], "method": "Plane-wave PAW r²SCAN, at a cutoff of 540 eV, with no spin–orbit coupling, zero-point energy or entropy. The periodic cell has 145 sites and one guest for every 0.72 nm² of the interface, 9.1 Å from its images. Its size is fixed, and its second interface, whose atoms are held, is 14.7 Å away across the Cu. The learned potential PET-MAD proposed forms at the interface from 68 starts. r²SCAN relaxed 7 of those forms, mostly the likeliest to be lowest. The perfect crystal, in a cell of 108 sites, was searched likewise. The starts had the guest both on sites and in holes, and an atom that it replaces goes to the perfect crystal. A guest beside a vacancy wasn't tried, and a large one may lie lower there. Nor was it tried on the sites of the Ta2N or inside that, where it may lie lower. Relaxations ran to 0.015 eV/Å, looser than the program's default, on 6 k-points with a Gaussian smearing of 0.25 eV. Each energy is a single point on 34 k-points, at a smearing of 0.15 eV, with a search for lower electronic states, extrapolated to no smearing. In those the program solves a few k-points and interpolates to the rest, which isn't its default, and the search's trials take a coarser mesh. The other cells' meshes are about as dense. The other methods are such single points on r²SCAN's lowest structures, scaled to their own volume of Cu: PBEsol (510 eV, lengths × 0.9964) and RPBE (510 eV, lengths × 1.0269). Neighbours are an element's atoms up to 1.25 times as far as its nearest. A segregation energy is a form's energy less that of the guest's lowest form in the perfect crystal, so a negative one means that the interface binds it. Whether the guest would dissolve or precipitate isn't tested.", "known_errors": "In our tests on 6 cases at interfaces, twice the area moved the lowest segregation energy by 0.04 eV on average (8% of the mean size, and at most 0.11 eV), and the change in the work of separation by 0.07 eV on average (8% of the mean size, and at most 0.18 eV). Harder searches on other potentials found a form over 0.05 eV lower, in the bulk or at the interface, in none of 20 random cases, and on the faces in 4 of 20. None of those tests had a compound wire or SiO2. ", "lab_check": "Too few measurements could be compared to pass or fail our segregation energies at interfaces. Against the only one, a loosely measured enthalpy at Al's interface with Al₂O₃, r²SCAN bound the guest too weakly, by 57% of the measured size.", "clean_interface": {"method": "r²SCAN", "surface_cells_of_wire_and_partner": [13, 9], "angle_between_their_shortest_lattice_vectors_deg": 13.9, "wire_strain_percent": 0, "partner_principal_strains_percent": [-1.2, -1.2], "wire_thickness_A": 14.7, "partner_thickness_A": 9.8, "wire_atoms_in_a_full_layer": 13, "wire_atoms_added_at_the_interface": 0, "wires_outer_layers": [{"atoms": 13, "spacing_from_the_partners_first_layer_A": 2.23}], "pairs_across_the_interface": {"Cu-N": {"shortest_A": 3.5}, "Cu-Ta": {"shortest_A": 2.48, "within_3.62_A": {"pairs_per_nm2": 51.4, "mean_A": 2.85}}}, "work_of_separation_J_m2": 3.96, "work_of_parting_one_layer_within_the_wire_J_m2": 2.92, "found_by": "learned potentials' searches over translations and the number of the wire's atoms, with the lowest forms relaxed in r²SCAN. The orientation and termination were chosen, and the interface was kept sharp."}, "in_the_perfect_crystal": [{"form": "interstitial", "r²SCAN": {"nearest_site_of_the_clean_cell_A": 1.79, "guest_to_neighbours_A": {"Cu": [1.96, 1.96, 1.96, 1.96, 1.97, 1.97]}, "guest_Voronoi_volume_A3": 7.6, "largest_move_of_the_host_A": 0.18, "guest_Bader_charge_e": -1.17}}, {"form": "in place of Cu", "r²SCAN": {"site_without_the_guest": {"neighbours": "12 Cu at a mean 2.53 Å", "Voronoi_volume_A3": 11.4}, "guest_off_that_site_A": 0.98, "guest_to_neighbours_A": {"Cu": [2.0, 2.0, 2.0, 2.01]}, "guest_Voronoi_volume_A3": 10.8, "largest_move_of_the_host_A": 0.07, "guest_Bader_charge_e": -1.06, "above_the_lowest_eV": 0.28}}], "at_the_interface": [{"form": "interstitial, 0.3 Å from the plane, towards the Ta2N", "such_places_per_nm2": 4.17, "r²SCAN": {"nearest_site_of_the_clean_cell_A": 1.65, "guest_to_neighbours_A": {"Ta": [2.03, 2.05, 2.05], "Cu": [2.08, 2.41, 2.47], "N": [2.68, 2.69, 2.69]}, "guest_Voronoi_volume_A3": 10.2, "largest_move_of_the_host_A": 0.52, "guest_Bader_charge_e": -1.31, "segregation_energy_eV": -2.54}}, {"form": "in place of Cu, on the plane", "such_places_per_nm2": 4.17, "r²SCAN": {"site_without_the_guest": {"neighbours": "9 Cu at a mean 2.57 Å and 2 Ta at a mean 2.71 Å", "Voronoi_volume_A3": 12.6}, "guest_off_that_site_A": 1.26, "guest_to_neighbours_A": {"Ta": [2.06, 2.1, 2.1], "Cu": [2.12, 2.18], "N": [2.53]}, "guest_Voronoi_volume_A3": 11.5, "largest_move_of_the_host_A": 0.38, "guest_Bader_charge_e": -1.26, "segregation_energy_eV": -2.42}}, {"form": "interstitial, on the plane", "such_places_per_nm2": 4.17, "r²SCAN": {"nearest_site_of_the_clean_cell_A": 1.35, "guest_to_neighbours_A": {"Cu": [2.01, 2.19, 2.23], "Ta": [2.07, 2.08, 2.09], "N": [2.48]}, "guest_Voronoi_volume_A3": 9.5, "largest_move_of_the_host_A": 0.73, "guest_Bader_charge_e": -1.28, "segregation_energy_eV": -2.36}}, {"form": "interstitial, on the plane", "such_places_per_nm2": 4.17, "r²SCAN": {"nearest_site_of_the_clean_cell_A": 1.59, "guest_to_neighbours_A": {"Cu": [2.0, 2.04], "Ta": [2.05, 2.06, 2.07], "N": [2.46]}, "guest_Voronoi_volume_A3": 9.4, "largest_move_of_the_host_A": 0.81, "guest_Bader_charge_e": -1.29, "segregation_energy_eV": -2.13}}, {"form": "in place of Cu, on the plane", "such_places_per_nm2": 4.17, "r²SCAN": {"site_without_the_guest": {"neighbours": "8 Cu at a mean 2.52 Å and 3 Ta at a mean 2.79 Å", "Voronoi_volume_A3": 12.6}, "guest_off_that_site_A": 1.09, "guest_to_neighbours_A": {"Ta": [2.04, 2.05, 2.07], "Cu": [2.21, 2.62], "N": [2.52]}, "guest_Voronoi_volume_A3": 11.9, "largest_move_of_the_host_A": 0.14, "guest_Bader_charge_e": -1.24, "segregation_energy_eV": -2.04}}, {"form": "in place of Cu, 1.5 Å from the plane (the tightest site)", "such_places_per_nm2": 1.39, "r²SCAN": {"site_without_the_guest": {"neighbours": "9 Cu at a mean 2.44 Å and 1 Ta at a mean 2.48 Å", "Voronoi_volume_A3": 11.2}, "guest_to_neighbours_A": {"Ta": [1.87], "Cu": [2.45, 2.45, 2.45, 2.48, 2.48, 2.48, 2.48, 2.5, 2.52]}, "guest_Voronoi_volume_A3": 10.3, "largest_move_of_the_host_A": 0.41, "guest_Bader_charge_e": -1.12, "segregation_energy_eV": -1.23}}], "lowest_form": {"segregation_energy_eV": {"r²SCAN": -2.54, "PBEsol": -2.49, "RPBE": -2.52}, "agreement": "The methods agree on the sign. In r²SCAN, PBEsol and RPBE the interface binds the guest. They span 0.05 eV, or 2% of the largest."}, "cohesion": {"method": "The cell is parted between its two materials by 13 Å of vacuum, with a dipole correction, and relaxed. The change in the work of separation is the guest's energy on the faces less that in its lowest form at the interface (Rice and Wang's measure), so a positive one strengthens it and a negative one embrittles it. This is ideal brittle parting, with no plasticity, and it matters only as far as the guest gathers there. r²SCAN relaxed 4 of the potential's forms on the faces. The two materials stay joined at the cell's second interface.", "lab_check": "This sort missed its lab check, of the sign of a guest's effect on adhesion. With the guest in the lowest form that counted on either face, r²SCAN (in some cases r²SCAN+rVV10) had the right sign in 12 of 13 cases where it lowers a measured adhesion, and in 6 of 11 where it raises one (3 of 11 before we found values on oxides' faces unsound, and stopped counting them). With the guest kept on the wire's face those were 9 of 13 and 9 of 11. Most of the measurements are loose, and a bare face can be far more reactive than a real one.", "doubts": ["Some of these results are doubtful; see the notes after them."], "with_the_guest_on_the_face_of_the_wire": {"form": "added, 1.1 Å beyond the outermost plane of the face of Cu", "r²SCAN": {"guest_to_neighbours_A": {"Cu": [1.87, 1.87, 1.87]}, "largest_move_of_the_host_A": 0.14, "guest_Bader_charge_e": -1.01, "change_in_work_function_eV": 0.27, "segregation_energy_eV": -1.87}, "change_in_work_of_separation_eV_per_guest": {"r²SCAN": 0.66, "PBEsol": 0.48, "RPBE": 0.69}, "at_this_coverage": {"r²SCAN": {"J_m2": 0.15, "percent_of_the_clean_work": 3.7}}, "agreement": "The methods agree on the sign. In r²SCAN, PBEsol and RPBE it raises the work of this parting, which isn't the easiest. They span 0.21 eV, or 30% of the largest."}, "with_the_guest_on_the_face_of_the_other_material": {"form": "added, 1.2 Å beyond the outermost plane of the face of Ta2N", "r²SCAN": {"guest_to_neighbours_A": {"Ta": [2.06, 2.06, 2.06], "N": [2.54]}, "largest_move_of_the_host_A": 0.1, "guest_Bader_charge_e": -1.24, "change_in_work_function_eV": -0.01, "segregation_energy_eV": -5.28}, "change_in_work_of_separation_eV_per_guest": {"r²SCAN": -2.75, "PBEsol": -2.91, "RPBE": -2.46}, "at_this_coverage": {"r²SCAN": {"J_m2": -0.61, "percent_of_the_clean_work": -15.5}}, "agreement": "The methods agree on the sign. In r²SCAN, PBEsol and RPBE it lowers the work of separation of the interface. They span 0.45 eV, or 15% of the largest."}, "notes_on_the_results": {"doubts": ["The clean Cu parts more easily within itself, so this isn't where the joint would break, and its own atoms may also gain by staying on the other face."]}}, "structure": {"about": "The lowest form at the interface, relaxed in r²SCAN, in Å, from the guest outwards. The interface is normal to z.", "cell": [[8.849, 2.19, 0.0], [-6.321, 6.569, 0.0], [0.0, 0.0, 24.458]], "atoms": "O 0.00 0.00 0.00; Ta -0.49 1.83 0.73; Ta 1.83 -0.50 0.75; Ta -1.39 -1.35 0.69; Cu 0.15 1.12 -1.75; Cu 1.21 -1.24 -1.68; Cu -1.34 -0.95 -1.85; N 0.41 -1.69 2.04; N -1.68 0.46 2.05; N 1.24 1.21 2.06; Cu -2.36 1.33 -1.53; Cu 2.63 1.09 -1.44; Ta 0.00 0.00 3.33; Cu -0.28 -3.21 -1.47; Ta 2.53 2.43 0.83; Ta 0.86 -3.41 0.82; Ta -3.39 0.98 0.81; Cu 0.02 -0.33 -3.74; Cu 1.28 3.27 -1.40; Cu -1.15 3.44 -1.38; Cu -3.73 -0.72 -1.43; Cu 3.69 -1.07 -1.38; N -2.54 -2.45 2.13; N -0.85 3.42 2.15; N 3.39 -0.99 2.16; Cu -1.23 1.91 -3.62; Cu 1.32 1.90 -3.64; Cu 2.47 -3.26 -1.39; Cu 2.51 -0.32 -3.57; Cu -2.58 -0.25 -3.70; Ta -0.84 -2.92 3.38; Ta -2.95 -0.72 3.38; Ta 2.10 -2.19 3.39; Ta 0.85 2.92 3.39; Ta 2.95 0.73 3.39; Ta -2.11 2.19 3.39; Cu 1.23 -2.59 -3.63; Cu -1.31 -2.52 -3.66; Ta 4.63 0.21 0.80; Ta 3.79 -2.67 0.83; N -4.63 -0.27 2.11; N -3.78 2.68 2.12; Cu -5.12 1.26 -1.37; Cu -3.80 1.87 -3.54; Cu 3.78 -2.52 -3.48; Cu 1.28 0.40 -5.69; Cu -1.27 0.40 -5.70; Cu 0.00 -1.82 -5.69; Ta -1.26 -1.21 5.72; Ta 1.69 -0.47 5.73; Ta -0.41 1.71 5.73; Cu 5.00 -0.27 -3.51; Cu -5.07 -0.28 -3.54; Cu 0.00 2.60 -5.65; Ta -5.06 1.46 3.36; Ta 5.06 -1.46 3.38; Cu 6.15 -0.78 -1.41; Cu 2.53 -1.80 -5.62; Cu -2.55 -1.81 -5.65; Cu -2.54 2.59 -5.62; Cu 2.54 2.58 -5.65; Ta 0.84 -3.40 5.73; Ta -3.37 0.98 5.73; Ta 2.53 2.44 5.75; Cu 3.79 0.39 -5.62; Cu -3.82 0.40 -5.67; Cu -1.27 -4.01 -5.63; Ta 6.73 -1.98 0.81; N 0.43 -1.69 6.99; N -1.68 0.51 6.99; N 1.29 1.23 7.03; N -6.75 1.96 2.10; Ta 3.79 -2.67 5.73; Ta 4.64 0.26 5.74; Cu -6.33 1.87 -3.54; Cu 6.33 -2.46 -3.49; Cu 5.05 -1.80 -5.58; Cu -0.01 1.09 -7.71; N 3.37 -0.95 6.98; N -2.53 -2.42 6.99; N -0.83 3.42 6.98; Cu -1.27 -1.10 -7.70; Cu 1.27 -1.10 -7.71; Cu -5.06 2.56 -5.65; Cu 2.54 1.09 -7.70; Cu -2.54 1.10 -7.72; Ta 0.00 0.00 8.28; Cu -0.01 -3.29 -7.71; N -3.79 2.69 6.98; N -4.64 -0.21 7.03; Cu 1.26 3.28 -7.70; Cu -1.28 3.28 -7.70; Cu 3.80 -1.11 -7.69; Cu -3.79 -1.11 -7.70; Cu 2.53 -3.28 -7.71; Ta -2.93 -0.71 8.28; Ta -0.85 -2.90 8.28; Ta 2.12 -2.17 8.29; Ta -2.11 2.21 8.29; Ta 0.79 2.91 8.34; Ta 3.00 0.71 8.34; Ta 6.75 -1.94 5.74; Cu -5.06 1.10 -7.71; Cu -0.02 -0.42 -9.75; Ta 5.06 -1.45 8.29; Ta -5.05 1.53 8.34; N -6.75 1.94 7.03; Cu 1.25 1.78 -9.73; Cu 6.31 -1.11 -7.69; Cu -1.26 1.79 -9.79; Cu -2.51 -0.40 -9.75; Cu 2.52 -0.42 -9.76; Cu -1.27 -2.58 -9.75; Cu 1.26 -2.59 -9.79; Cu -0.01 3.99 -9.76; Cu -1.26 -1.20 10.47; Cu -0.11 1.20 10.55; Cu -3.78 1.80 -9.77; Cu 1.15 -1.10 10.51; Cu 3.79 -2.59 -9.81; Cu -2.56 0.84 10.51; Cu -5.04 -0.41 -9.73; Cu 5.05 -0.40 -9.77; Cu 2.30 1.06 10.72; Cu -1.17 3.36 10.47; Cu 0.25 -3.40 10.55; Cu 3.59 -1.22 10.47; Cu 1.45 3.34 10.72; Cu -3.92 -1.41 10.55; Cu -3.68 3.01 10.47; Cu -6.32 1.80 -9.73; Cu 1.20 0.28 -11.76; Cu -5.00 0.75 10.72; Cu -1.25 0.29 -11.85; Cu -0.01 -1.90 -11.85; Cu 0.02 2.55 -11.81; Cu 2.53 2.49 -11.69; Cu -2.53 -1.88 -11.85; Cu 2.49 -1.93 -11.89; Cu -3.74 0.25 -11.76; Cu 3.73 0.29 -11.81; Cu -2.47 2.48 -11.89; Cu 6.47 -1.16 10.51; Cu -1.24 -4.02 -11.77; Cu 5.04 -1.84 -11.89; Cu -5.01 2.44 -11.82"}, "run_times": ["relaxations with the learned potential PET-MAD, which propose the guest's sites, 3 runs (108 to 145 atoms): 90 to 294 s each on 16 vCPUs (AMD EPYC).", "r²SCAN relaxation, 4 runs (108 to 109 atoms): 102 to 119 s each on 8 vCPUs (AMD EPYC).", "r²SCAN single point, with a search for lower electronic states, in the DFT code, 13 runs (108 to 146 atoms): 39 to 117 s each on one H200.", "PBEsol stresses of the perfect crystal, for its lattice, in the DFT code (1 atoms): 4 s on 16 vCPUs (AMD EPYC).", "PBEsol single point, with a search for lower electronic states, in the DFT code, 6 runs (108 to 146 atoms): 24 to 43 s each on one H200.", "RPBE stresses of the perfect crystal, for its lattice, in the DFT code (1 atoms): 5 s on 16 vCPUs (AMD EPYC).", "RPBE single point, with a search for lower electronic states, in the DFT code, 6 runs (108 to 146 atoms): 30 to 57 s each on one H200.", "r²SCAN relaxation, 12 runs (145 to 146 atoms): 285 to 910 s each on 16 vCPUs (AMD EPYC, Intel Xeon).", "r²SCAN single point, with a search for lower electronic states, in the DFT code (145 atoms): 1,043 s on 16 vCPUs (AMD EPYC).", "r²SCAN relaxation, 6 runs (145 to 146 atoms): 18 to 32 s each on one H200.", "PBEsol single point, with a search for lower electronic states, in the DFT code, 2 runs (145 to 146 atoms): 671 to 812 s each on 16 vCPUs (AMD EPYC).", "RPBE single point, with a search for lower electronic states, in the DFT code, 2 runs (145 to 146 atoms): 627 to 1,081 s each on 16 vCPUs (AMD EPYC, Intel Xeon)."]}